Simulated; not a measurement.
{"formula": "Ti3CrC2As2", "space_group": "P3m1", "property": "magnetic ground state among collinear orders", "method": {"name": "r²SCAN", "program": "dft", "known_error": "On metals of V to Ni other than oxides and halides in our tests, it told rightly whether a magnet has a net moment or is an antiferromagnet in 82 of 96, made strong magnets' net moments 14% too large on average, and gave moments to 13 of 22 that have no magnetic order. Its competing phases and elements may have used any of our builds. Put on one zero, their energies agreed within 0.13 meV per atom in nine of ten, but about one magnetic run in fifty ended in another state."}, "notes": ["The moments are spins alone, and a site's is that within a sphere whose radius is about 0.4 of its atom's shortest bond.", "A label such as C2 counts that element's sites, in the structure's order.", "r²SCAN puts the magnetic metals Cr, Fe and Co too low in energy beside many of their compounds, so one that has been made can seem unstable, most of all where that element is among its competing phases.", "Plain r²SCAN's moments in the antiferromagnetic metals that we tested were about right where the measured ones are large, but 1 to 2 μB too high where those are about 2 μB or less. Plain r²SCAN also gives moments, small or large, to many metals that have no magnetic order."], "caution": "Some of these results are doubtful; see the notes after them.", "structure": {"cell": {"a": 3.203, "c": 11.626}, "sites": [["Ti", "1a", 0, 0, 0], ["Ti", "1a", 0, 0, 0.3146], ["Ti", "1b", "1/3", "2/3", 0.5097], ["Cr", "1b", "1/3", "2/3", 0.8154], ["C", "1c", "2/3", "1/3", 0.4124], ["C", "1c", "2/3", "1/3", 0.9072], ["As", "1a", 0, 0, 0.6709], ["As", "1b", "1/3", "2/3", 0.1571]], "relaxed_in": "r²SCAN", "starting_structure": "a calculated one from the Open Quantum Materials Database"}, "values": {"magnetic_order": "antiferromagnetic", "kind_of_order_is_decided_in_this_method": true, "net_moment_μB_per_formula_unit": 0.0, "site_moments_μB": {"Cr": [1.98, -1.98], "C2": [0.03, -0.03]}, "list_of_orders": [{"order": "spins opposed in 2/3 of the Cr–Cr pairs at 3.19 Å, 2/3 at 5.53 Å and all at 11.71 Å", "energy_meV_per_magnetic_atom": -31}, {"order": "spins opposed in 2/3 of the Cr–Cr pairs at 3.19 Å, 2/3 at 5.53 Å and half at 11.71 Å", "energy_meV_per_magnetic_atom": -29}, {"order": "spins opposed in 2/3 of the Cr–Cr pairs at 3.19 Å, 2/3 at 5.53 Å and none at 11.71 Å", "energy_meV_per_magnetic_atom": -28}, {"order": "the ground state's order (spins opposed in 2/3 of the Cr–Cr pairs at 3.19 Å, 1/3 at 5.53 Å and none at 11.71 Å)", "energy_meV_per_magnetic_atom": -21}, {"order": "parallel spins", "energy_meV_per_magnetic_atom": 0}]}, "ground_state": {"method": "r²SCAN", "program": "dft", "energy_above_hull_meV_per_atom": 66}, "notes_on_the_results": {"notes": ["By their coarse meshes of k-points, the list's energies can be several meV off.", "Spins are opposed in 2/3 of the Cr–Cr pairs at 3.20 Å. The spins form (110) layers 1.6 Å apart, two up and two down.", "This is the lowest state found from 12 collinear starts. The list's distances and energies, per Cr, are from rougher runs with fewer k-points, on the structure relaxed from parallel spins. With the two compared states relaxed and with the full k-points, this state lies 79 meV per Cr below parallel spins. The order that is lowest in the list ends 10.9 meV per Cr above this one. The list leaves out further states, from −19.6 up.", "By our own fit to the orders' energies, the Cr–Cr pairs at 3.19 Å favour opposed spins, yet this order has 1/3 of them parallel. So a non-collinear order, which this search leaves out, may be lower.", "In its magnetic order, a distortion shifts atoms by up to 0.06 Å, which is averaged out in the structure that is given."]}}